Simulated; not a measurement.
{"formula": "CaHfCl6", "space_group": "P-31c", "property": "band gap", "method": {"name": "HSE06, without phonons or spin–orbit coupling, but for the values that name the coupling", "program": "dft"}, "notes": ["The change that spin–orbit coupling makes to the gap is from HSE06 made self-consistent with it."], "structure": {"cell": {"a": 6.687, "c": 11.598}, "sites": [["Ca", "2a", 0, 0, 0.25], ["Hf", "2c", "1/3", "2/3", 0.25], ["Cl", "12i", 0.0377, 0.3633, 0.1272]], "relaxed_in": "r²SCAN+rVV10", "starting_structure": "a guess, made by putting other elements into another crystal's structure, and relaxing or resizing it with learned potentials"}, "values": {"band_gap_eV": 5.54, "gap_type": "indirect", "valence_top_at": "Γ", "conduction_bottom_at": "M", "least_direct_gap_eV": 5.67, "least_direct_gap_at": "Γ", "band_gap_with_spin_orbit_eV": 5.48, "least_direct_gap_with_spin_orbit_eV": 5.59}, "ground_state": {"method": "r²SCAN+rVV10", "program": "dft", "energy_above_hull_meV_per_atom": 0, "band_gap_eV": 4.62, "band_gap_with_spin_orbit_eV": 4.55, "magnetic_order": "none"}, "notes_on_the_results": {"on_the_method": {"known_error": "In our tests on ten ionic halides to which it gave 4 to 6 eV, HSE06 was 1.1 to 2.6 eV narrower than the measured band gap."}}, "run_times": {"this_property": ["HSE06 single point with band energies (16 atoms, 18 k-points, bands at 5 k-points): 21 s on 16 vCPUs (AMD EPYC).", "HSE06 single point (16 atoms, 12 k-points): 12 s on 16 vCPUs (AMD EPYC).", "HSE06+SOC single point (16 atoms, 12 k-points): 44 s on 16 vCPUs (AMD EPYC).", "Together these used 21 vCPU-minutes."]}}